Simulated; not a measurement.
{"formula": "Ba2FeO4", "space_group": "I4/mmm", "property": "optical response and colour of a metal", "method": {"name": "r²SCAN+U (U = 2.5 eV on Fe)", "program": "dft", "known_error": "In our tests on 21 metals, its reflectance near 633 nm missed the measured one by 4 percentage points in the median, but by 19 to 28 in copper, TiN and AuAl₂, and in an earlier test by 38 in VN."}, "notes": ["The spectrum is that of independent particles, without local fields or spin–orbit coupling. The free electrons' damping isn't calculated, but taken as 0.1 eV. The transitions between bands are smeared by 0.1 eV, and their lifetimes, which would smooth peaks and dips, are left out.", "A reflectance is a flat surface's at normal incidence, and the colour is that of its mirror reflection in daylight. They and ε are means over polarisations. The film is free-standing and has that mean ε, and the sunlight is AM1.5G. The sphere is far smaller than the wavelength, and a value for a range is a mean over photon energy.", "These are the figures of the magnetic order that is given, and can change much with that order. The plasma energy and colour can be far off if the moments are false.", "The lowest plasmon is taken as the first energy at which ε₁ rises through zero with an ε₂ under 2, or under 5 if that zero is sharp. The strongest peak of energy loss can lie far higher.", "The remaining notes are on the crystal's structure and ground state.", "r²SCAN+U can choose the wrong magnetic order, or give one to a crystal that really has none."], "caution": "The crystal's structure or ground state is in some doubt; see the notes after the results.", "values": {"unscreened_plasma_energy_of_free_electrons_eV": 2.13, "least_unscreened_plasma_energy_over_polarisations_eV": 0.32, "polarisation_of_plasmon_and_onset": "across c", "lowest_plasmon_eV": 1.23, "interband_onset_eV": 0.37, "width_of_clear_window_above_plasmon_eV": 0.43, "reflectance_percent": {"450 nm": 21, "550 nm": 21, "633 nm": 18, "650 nm": 18}, "permittivity_at_633_nm": {"ε1": 6.1, "ε2": 2.2}, "interband_ε2": {"0.5 eV": 3.8, "0.75 eV": 3.3, "1 eV": 0.9, "1.25 eV": 0.56, "1.5 eV": 0.69, "2 eV": 2.4, "3 eV": 4.6, "5 eV": 1.1}, "colour_CIELAB": {"L*": 52, "a*": 1, "b*": -1, "C*": 2}, "sunlight_absorbed_by_an_opaque_piece_percent": 74, "daylight_through_a_10_nm_film_percent": 68, "width_of_hyperbolic_range_eV": 0.52, "absorption_of_a_small_sphere_in_water_um2_per_um3": {"400 to 700 nm": 9.4, "700 to 1350 nm": 10}, "mean_interband_ε2_from_800_to_2500_nm": 1.9}, "structure": {"cell": {"a": 4.017, "c": 13.054}, "sites": [["Ba", "4e", 0, 0, 0.3578], ["Fe", "2a", 0, 0, 0], ["O", "4c", 0, 0.5, 0], ["O", "4e", 0, 0, 0.1467]], "relaxed_in": "r²SCAN+U (U = 2.5 eV on Fe)", "starting_structure": "a calculated one from the Alexandria database"}, "ground_state": {"method": "r²SCAN+U", "program": "dft", "energy_above_hull_meV_per_atom": 9, "magnetic_order": "ferromagnetic", "kind_of_order_is_decided_in_this_method": false}, "notes_on_the_results": {"notes": ["The free electrons' plasma energy is 2.13 eV (2.6 across c and 0.3 along c). The plasmon is given for light polarised across c, where the crystal conducts best. With the transitions between bands, the lowest plasmon lies at 1.23 eV, where that polarisation's ε₁ rises through zero and ε₂, with the free electrons' part, is 0.66. By axis, the lowest plasmons are: 1.23 eV across c and 4.23 eV along c.", "Up to 8 eV, the mean ε₂ of the transitions between bands has local peaks of 5.8 at 0.6 eV, 3.7 at 2.2 eV, 5.9 at 3.2 eV and 4.0 at 5.9 eV. For light polarised across c, the ε₂ of the transitions between bands first reaches 1 at 0.37 eV. It stays under 1 from the plasmon up to 1.66 eV, which is a clear window of 0.43 eV.", "At 633 nm, by axis, ε is 4.2 + 1.4i across c and 9.8 + 3.9i along c. Depending on the polarisation, it reflects 13% across c and 29% along c, a contrast of 16 points.", "Between 0.5 and 5 eV, a small sphere of it in water absorbs with its most prominent peak at 1.01 eV, where its cross-section for each volume is 46 μm² per μm³ and ε is −3.2 + 1.5i for the polarisation that absorbs most. The sphere's plasmon needs ε₁ near −3.5 and a small ε₂.", "From 0.64 eV to 1.16 eV the crystal is hyperbolic: ε₁ is negative for one polarisation and positive for another, and in both larger in size than ε₂. The loss matters least at 0.92 eV, where ε is −5.2 + 2.3i across c and 8.1 + 0.74i along c. Its lower end is set by the negative ε₁, and just beyond it ε is −11 + 11i across c. Its upper end is set by the negative ε₁, and just beyond it ε is −0.73 + 0.81i across c. The next widest such range is from 0.30 to 0.55 eV.", "The remaining notes are on the crystal's structure and ground state.", "The crystal lies 9 meV per atom above another structure of this formula, one from our own calculations in space group Cmce.", "The magnetic order is undecided, since the lowest states are too close to rank with confidence.", "The Fe ions lie on a symmetry axis and, by a rough count from the net moment, may have their d level partly filled, and no run started from a Jahn–Teller distortion that alternates from ion to ion. So r²SCAN+U could have missed a gap that needs such a distortion, or an order of the orbitals or charges.", "The crystal comes out as a metal with its U, which suits insulators: a U favours moments, and an order of charges or orbitals that would open a gap can be missed."]}, "run_times": {"this_property": ["r²SCAN+U single point with independent-particle optics (7 atoms, 1,152 k-points, 81 bands, k·p interpolation between the k-points, spin-polarised): 92 s on 4 vCPUs (AMD EPYC)."]}}